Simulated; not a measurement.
{"material": "amorphous P₀.₇Sc₀.₃O₂.₂ on InGaP₂", "family": "amorphous insulators on silicon, germanium and other cubic channels", "design": {"channel": "InGaP2", "host": "P", "guest": "Sc", "share": 0.3, "nitrogen": 0}, "what": "one periodic stack of amorphous P₀.₇Sc₀.₃O₂.₂ and InGaP₂(001), with two interfaces", "formula": "Ga24In24Sc13O109P71", "method": "A stack is periodic, with two abrupt interfaces on InGaP₂(001), and has no native oxide, interlayer, hydrogen or fixed charge. Both of the channel's faces end in Ga and In. The insulator has just enough extra anions to take the electrons of the faces' cut bonds. The channel is an unstrained, ordered cell of eight atoms, and not a random alloy. The insulator was melted and quenched between the faces by the learned potential PET-MAD, with every mass set to 25 u, under restraints that keep the channel whole, its back bonds free of anions, the anions apart and the film unpolarised. Then r²SCAN relaxed it for up to about eight steps at one k-point, with the channel's inner planes held, and lined up the two sides by the potentials at their atoms. The insulator's edges are medians over 5 cells of the glass alone, which PET-MAD quenched and r²SCAN relaxed. They are from PBE0 with 1/ε∞ of exact exchange, in one snapshot of PET-MAD's zero-point and 300 K vibrations. The channel's edges are HSE06's at r²SCAN's lattice, with the valence edge raised as spin–orbit coupling raises r²SCAN's. The code is our DFT code, but for the channel's lattice and spin–orbit shift and the glass's ε∞, which are VASP's.", "check_against_measurements": {"summary": "This method failed its check, against internal photoemission from one group on 12 channels and photoemission from seven groups on silicon. Between channels, a change in the insulator's conduction edge over the channel's valence edge was 0.68 eV off (root mean square), where 0.5 was allowed and predicting no change gives 0.70. A change of insulator was 0.69 eV off for electrons, against 0.64, and 0.87 for holes, against 0.92. Without silica, both were about twice as far off as predicting no change. Against internal photoemission, the conduction edges of insulators other than silica lay 0.5 eV too low on silicon, on average, and 0.5 eV too high on germanium. Barriers for holes were 0.7 eV too high on average, and Al₂O₃'s and HfO₂'s on silicon 0.9 to 2.3 eV too high. Nine of the alloy channels weren't compared, SiGe among them. The channel's gap, which the barrier for electrons subtracts, is unchecked, as are the density, the permittivity and the bonds.", "properties": {}}, "caveats": ["The potential feels no long-range field, and it sets where the ions near the interface end up, and so the interface's dipole. Melting eight pairs again in r²SCAN moved their mean barriers by up to 0.7 eV, and the standard errors leave that out.", "A stack has a gap if r²SCAN gives it over 0.3 eV at its one k-point. The others are averaged in, and the mean is unsound if they are the majority.", "By our own rule, a cell is partly crystallised if its cations' strongest Bragg peak is over half a perfect crystal's. Glassy ones have 0.15 to 0.4 of it, and some lie between.", "The hybrid's gaps of these glasses can miss those of real films by about 2 eV either way. Silica's is 9.9 eV against a measured 8.9 (Afanas'ev and Stesmans, 2000)."], "this_stack": {"electron_barrier_ev": 4.381, "hole_barrier_ev": 2.952, "r2scan_gap_at_one_k_point_ev": 0.082}, "mean_of_all_stacks": {"electron_barrier_ev": 3.715, "hole_barrier_ev": 3.619, "percent_with_a_gap": 80.0}, "partly_crystallised": false, "strongest_bragg_peak_of_the_cations": 0.237, "mean_atom_of_the_channel_faces": {"bonds_to_insulator_anions": 2.438, "bonds_to_insulator_cations": 0.062, "bonds_along_the_face": 0.0, "share_with_under_four_bonds": 0.0}, "largest_force_left_ev_angstrom": 0.301, "quench_ps": 13.8, "structure_from_learned_potential": {"lattice_angstrom": [[11.355, 0.0, 0.0], [0.0, 11.355, 0.0], [0.0, 0.0, 37.488]], "sites_fractional": [["Ga", 0.007, 0.0032, 0.389], ["In", 0.2622, 0.2653, 0.3807], ["Ga", 0.018, 0.4948, 0.3686], ["In", 0.232, 0.7278, 0.3735], ["Ga", 0.5025, 0.9881, 0.3855], ["In", 0.7795, 0.2714, 0.3716], ["Ga", 0.4822, 0.4951, 0.3709], ["In", 0.7806, 0.789, 0.3817], ["P", 0.1255, 0.3624, 0.3346], ["P", 0.3906, 0.1229, 0.3447], ["P", 0.1127, 0.883, 0.3439], ["P", 0.386, 0.6334, 0.3348], ["P", 0.6136, 0.3729, 0.3391], ["P", 0.896, 0.1221, 0.3395], ["P", 0.6189, 0.8757, 0.3419], ["P", 0.8855, 0.6298, 0.3425], ["Ga", 0.9984, 0.2461, 0.3011], ["In", 0.2528, 0.0025, 0.3049], ["Ga", 0.0006, 0.7528, 0.3039], ["In", 0.2525, 0.5016, 0.3008], ["Ga", 0.4995, 0.2449, 0.3032], ["In", 0.7504, 0.0029, 0.3043], ["Ga", 0.5073, 0.7575, 0.3025], ["In", 0.7507, 0.5055, 0.3033], ["P", 0.1144, 0.125, 0.265], ["P", 0.3856, 0.375, 0.265], ["P", 0.1144, 0.625, 0.265], ["P", 0.3856, 0.875, 0.265], ["P", 0.6144, 0.125, 0.265], ["P", 0.8856, 0.375, 0.265], ["P", 0.6144, 0.625, 0.265], ["P", 0.8856, 0.875, 0.265], ["Ga", 0.0, 0.0, 0.2272], ["In", 0.25, 0.25, 0.2272], ["Ga", 0.0, 0.5, 0.2272], ["In", 0.25, 0.75, 0.2272], ["Ga", 0.5, 0.0, 0.2272], ["In", 0.75, 0.25, 0.2272], ["Ga", 0.5, 0.5, 0.2272], ["In", 0.75, 0.75, 0.2272], ["P", 0.1144, 0.375, 0.1893], ["P", 0.3856, 0.125, 0.1893], ["P", 0.1144, 0.875, 0.1893], ["P", 0.3856, 0.625, 0.1893], ["P", 0.6144, 0.375, 0.1893], ["P", 0.8856, 0.125, 0.1893], ["P", 0.6144, 0.875, 0.1893], ["P", 0.8856, 0.625, 0.1893], ["Ga", 0.0, 0.25, 0.1514], ["In", 0.25, 0.0, 0.1514], ["Ga", 0.0, 0.75, 0.1514], ["In", 0.25, 0.5, 0.1514], ["Ga", 0.5, 0.25, 0.1514], ["In", 0.75, 0.0, 0.1514], ["Ga", 0.5, 0.75, 0.1514], ["In", 0.75, 0.5, 0.1514], ["P", 0.1144, 0.125, 0.1136], ["P", 0.3856, 0.375, 0.1136], ["P", 0.1144, 0.625, 0.1136], ["P", 0.3856, 0.875, 0.1136], ["P", 0.6144, 0.125, 0.1136], ["P", 0.8856, 0.375, 0.1136], ["P", 0.6144, 0.625, 0.1136], ["P", 0.8856, 0.875, 0.1136], ["Ga", 0.0088, 0.993, 0.076], ["In", 0.2494, 0.2531, 0.0735], ["Ga", 0.0034, 0.5016, 0.0733], ["In", 0.2544, 0.7486, 0.0725], ["Ga", 0.4955, 0.002, 0.0758], ["In", 0.7484, 0.2536, 0.077], ["Ga", 0.4927, 0.5022, 0.0756], ["In", 0.77, 0.7313, 0.0776], ["P", 0.115, 0.3795, 0.0341], ["P", 0.3752, 0.1235, 0.0343], ["P", 0.1308, 0.8888, 0.033], ["P", 0.3722, 0.605, 0.0345], ["P", 0.6172, 0.3854, 0.0397], ["P", 0.8806, 0.1126, 0.0443], ["P", 0.6206, 0.8566, 0.049], ["P", 0.8999, 0.6286, 0.0319], ["Ga", 0.9816, 0.2428, 0.0084], ["In", 0.2544, 0.0035, 0.9808], ["Ga", 0.0426, 0.7488, 0.994], ["In", 0.2123, 0.4949, 0.9808], ["Ga", 0.5402, 0.2218, 0.0066], ["In", 0.7551, 0.9682, 0.0099], ["Ga", 0.5123, 0.7309, 0.01], ["In", 0.7347, 0.5242, 0.9984], ["O", 0.7841, 0.615, 0.5868], ["O", 0.3547, 0.5068, 0.9458], ["O", 0.867, 0.9834, 0.969], ["O", 0.7199, 0.2625, 0.4228], ["P", 0.6318, 0.617, 0.4343], ["P", 0.5522, 0.8511, 0.8616], ["P", 0.4168, 0.7669, 0.4372], ["Sc", 0.905, 0.6025, 0.6254], ["O", 0.6057, 0.5201, 0.8368], ["O", 0.0582, 0.1977, 0.9067], ["O", 0.3885, 0.1217, 0.4882], ["O", 0.6478, 0.2371, 0.9694], ["O", 0.0459, 0.0773, 0.7169], ["O", 0.908, 0.5123, 0.9045], ["O", 0.8595, 0.1863, 0.7365], ["P", 0.9659, 0.5896, 0.8729], ["O", 0.0746, 0.1662, 0.9743], ["P", 0.1315, 0.2218, 0.9402], ["O", 0.9682, 0.0158, 0.4795], ["O", 0.5092, 0.7158, 0.8535], ["O", 0.8983, 0.783, 0.6392], ["P", 0.017, 0.0605, 0.8043], ["O", 0.5203, 0.1888, 0.7046], ["O", 0.701, 0.1095, 0.8712], ["P", 0.089, 0.9716, 0.4695], ["O", 0.3868, 0.1096, 0.6532], ["O", 0.1302, 0.9871, 0.8072], ["O", 0.4376, 0.0484, 0.9535], ["Sc", 0.6532, 0.7395, 0.9312], ["O", 0.3223, 0.6791, 0.4223], ["O", 0.9207, 0.4252, 0.5534], ["O", 0.7302, 0.708, 0.4284], ["O", 0.3809, 0.4176, 0.5353], ["O", 0.7273, 0.4319, 0.9495], ["Sc", 0.8627, 0.1488, 0.4949], ["O", 0.6186, 0.9058, 0.9548], ["O", 0.6575, 0.5177, 0.4577], ["P", 0.9162, 0.3719, 0.6411], ["O", 0.0398, 0.6599, 0.5957], ["O", 0.3138, 0.2614, 0.6109], ["O", 0.5804, 0.9001, 0.8251], ["O", 0.8243, 0.2372, 0.9298], ["O", 0.4925, 0.1631, 0.8911], ["O", 0.1824, 0.0839, 0.6279], ["P", 0.8585, 0.4501, 0.5164], ["Sc", 0.0153, 0.3743, 0.8919], ["P", 0.0895, 0.5422, 0.4988], ["O", 0.8723, 0.9298, 0.3983], ["O", 0.9156, 0.9667, 0.9051], ["P", 0.1412, 0.6379, 0.571], ["O", 0.4427, 0.5388, 0.8854], ["Sc", 0.1553, 0.7935, 0.9077], ["O", 0.211, 0.748, 0.5634], ["P", 0.5251, 0.1172, 0.6658], ["O", 0.2076, 0.5255, 0.5772], ["O", 0.251, 0.0737, 0.8588], ["O", 0.6323, 0.0671, 0.4071], ["Sc", 0.8659, 0.1386, 0.8841], ["O", 0.4495, 0.9135, 0.8797], ["O", 0.5441, 0.1643, 0.827], ["O", 0.635, 0.3178, 0.8691], ["P", 0.3311, 0.4962, 0.507], ["P", 0.9015, 0.8964, 0.939], ["P", 0.2366, 0.9627, 0.8364], ["O", 0.5282, 0.9946, 0.6908], ["P", 0.4016, 0.1502, 0.4474], ["O", 0.3591, 0.4663, 0.4688], ["O", 0.8007, 0.5727, 0.5212], ["O", 0.1334, 0.5816, 0.3902], ["O", 0.2437, 0.9296, 0.9313], ["O", 0.1066, 0.9602, 0.4292], ["P", 0.8982, 0.8993, 0.6204], ["O", 0.1771, 0.0766, 0.4826], ["O", 0.8112, 0.9979, 0.5347], ["Sc", 0.7601, 0.4481, 0.8677], ["P", 0.5565, 0.592, 0.8662], ["O", 0.3394, 0.9428, 0.8118], ["O", 0.3089, 0.234, 0.435], ["O", 0.8488, 0.3209, 0.9907], ["O", 0.4522, 0.8367, 0.4038], ["O", 0.0241, 0.8436, 0.9512], ["O", 0.883, 0.3119, 0.865], ["Sc", 0.3601, 0.0516, 0.902], ["O", 0.7088, 0.1094, 0.4703], ["O", 0.9687, 0.4771, 0.491], ["O", 0.2087, 0.2361, 0.6712], ["O", 0.8667, 0.5842, 0.8454], ["O", 0.3512, 0.4291, 0.3916], ["O", 0.9211, 0.2039, 0.5439], ["O", 0.5259, 0.2123, 0.4471], ["O", 0.0632, 0.1769, 0.3999], ["Sc", 0.2537, 0.3456, 0.5687], ["Sc", 0.2726, 0.8037, 0.5147], ["O", 0.1348, 0.6503, 0.9697], ["O", 0.9588, 0.8955, 0.5802], ["O", 0.2712, 0.6623, 0.9047], ["O", 0.1302, 0.3593, 0.9427], ["O", 0.0673, 0.6221, 0.5314], ["P", 0.2758, 0.091, 0.5123], ["O", 0.7918, 0.3494, 0.5028], ["O", 0.1937, 0.8594, 0.8581], ["O", 0.071, 0.5077, 0.8624], ["O", 0.0144, 0.4566, 0.6301], ["O", 0.2511, 0.1951, 0.5349], ["Sc", 0.0576, 0.1326, 0.6668], ["O", 0.3264, 0.627, 0.5131], ["O", 0.5234, 0.6948, 0.4517], ["O", 0.1833, 0.4479, 0.5096], ["O", 0.4702, 0.6952, 0.9326], ["O", 0.8803, 0.2952, 0.6042], ["P", 0.9626, 0.1179, 0.7463], ["O", 0.5847, 0.5881, 0.3961], ["O", 0.0845, 0.3009, 0.5776], ["O", 0.4375, 0.875, 0.9918], ["O", 0.7708, 0.9123, 0.5985], ["O", 0.9481, 0.2732, 0.6657], ["O", 0.9406, 0.0033, 0.773], ["P", 0.7605, 0.3036, 0.9585], ["O", 0.821, 0.7891, 0.9388], ["P", 0.3817, 0.6058, 0.9192], ["O", 0.1266, 0.6014, 0.4654], ["O", 0.3684, 0.8342, 0.4684], ["O", 0.9365, 0.0054, 0.6402], ["O", 0.9535, 0.2458, 0.4549], ["P", 0.0175, 0.2849, 0.4219], ["O", 0.8133, 0.7789, 0.5427], ["Sc", 0.2429, 0.5065, 0.4287], ["O", 0.6568, 0.8373, 0.8857], ["O", 0.6535, 0.5983, 0.895], ["P", 0.5159, 0.0677, 0.7281], ["P", 0.2718, 0.1767, 0.6403], ["P", 0.9567, 0.2972, 0.5697], ["O", 0.5846, 0.0527, 0.0006], ["O", 0.6148, 0.6738, 0.5437], ["O", 0.1261, 0.8614, 0.4893], ["P", 0.6524, 0.1579, 0.4369], ["O", 0.2547, 0.1694, 0.9391], ["O", 0.0434, 0.1723, 0.7796], ["O", 0.6148, 0.0466, 0.7538], ["O", 0.9563, 0.0827, 0.8382], ["P", 0.8336, 0.9026, 0.56], ["O", 0.1241, 0.3658, 0.4273], ["O", 0.634, 0.6683, 0.9834], ["P", 0.5196, 0.9676, 0.9736], ["O", 0.4056, 0.04, 0.4255], ["O", 0.0094, 0.7083, 0.8854], ["O", 0.3009, 0.9752, 0.5299], ["O", 0.9341, 0.3656, 0.3968], ["Sc", 0.4955, 0.0266, 0.7988], ["P", 0.7388, 0.6578, 0.5514], ["O", 0.814, 0.4542, 0.6484], ["O", 0.4019, 0.0535, 0.7477], ["P", 0.5928, 0.1909, 0.8649]]}, "structure_after_r2scan": {"lattice_angstrom": [[11.355, 0.0, 0.0], [0.0, 11.355, 0.0], [0.0, 0.0, 37.488]], "sites_fractional": [["Ga", 0.0085, 0.0021, 0.392], ["In", 0.2598, 0.2646, 0.382], ["Ga", 0.0131, 0.4935, 0.3702], ["In", 0.2282, 0.725, 0.3759], ["Ga", 0.4931, 0.9771, 0.3872], ["In", 0.775, 0.2708, 0.3724], ["Ga", 0.4768, 0.4954, 0.372], ["In", 0.7772, 0.7922, 0.3836], ["P", 0.1216, 0.3614, 0.3358], ["P", 0.3895, 0.1221, 0.3455], ["P", 0.1115, 0.8828, 0.3454], ["P", 0.3806, 0.6335, 0.3356], ["P", 0.6097, 0.3731, 0.3399], ["P", 0.8913, 0.1214, 0.3396], ["P", 0.6142, 0.8731, 0.3424], ["P", 0.8817, 0.6311, 0.3438], ["Ga", 0.9965, 0.2438, 0.3015], ["In", 0.252, 0.0017, 0.3056], ["Ga", 0.9996, 0.7522, 0.3049], ["In", 0.2495, 0.4988, 0.3014], ["Ga", 0.498, 0.243, 0.3037], ["In", 0.7475, 0.0002, 0.3047], ["Ga", 0.5047, 0.7545, 0.3026], ["In", 0.7494, 0.5043, 0.304], ["P", 0.1144, 0.125, 0.265], ["P", 0.3856, 0.375, 0.265], ["P", 0.1144, 0.625, 0.265], ["P", 0.3856, 0.875, 0.265], ["P", 0.6144, 0.125, 0.265], ["P", 0.8856, 0.375, 0.265], ["P", 0.6144, 0.625, 0.265], ["P", 0.8856, 0.875, 0.265], ["Ga", 0.0, 0.0, 0.2272], ["In", 0.25, 0.25, 0.2272], ["Ga", 0.0, 0.5, 0.2272], ["In", 0.25, 0.75, 0.2272], ["Ga", 0.5, 0.0, 0.2272], ["In", 0.75, 0.25, 0.2272], ["Ga", 0.5, 0.5, 0.2272], ["In", 0.75, 0.75, 0.2272], ["P", 0.1144, 0.375, 0.1893], ["P", 0.3856, 0.125, 0.1893], ["P", 0.1144, 0.875, 0.1893], ["P", 0.3856, 0.625, 0.1893], ["P", 0.6144, 0.375, 0.1893], ["P", 0.8856, 0.125, 0.1893], ["P", 0.6144, 0.875, 0.1893], ["P", 0.8856, 0.625, 0.1893], ["Ga", 0.0, 0.25, 0.1514], ["In", 0.25, 0.0, 0.1514], ["Ga", 0.0, 0.75, 0.1514], ["In", 0.25, 0.5, 0.1514], ["Ga", 0.5, 0.25, 0.1514], ["In", 0.75, 0.0, 0.1514], ["Ga", 0.5, 0.75, 0.1514], ["In", 0.75, 0.5, 0.1514], ["P", 0.1144, 0.125, 0.1136], ["P", 0.3856, 0.375, 0.1136], ["P", 0.1144, 0.625, 0.1136], ["P", 0.3856, 0.875, 0.1136], ["P", 0.6144, 0.125, 0.1136], ["P", 0.8856, 0.375, 0.1136], ["P", 0.6144, 0.625, 0.1136], ["P", 0.8856, 0.875, 0.1136], ["Ga", 0.0079, 0.9935, 0.0759], ["In", 0.2479, 0.2527, 0.0744], ["Ga", 0.0024, 0.5016, 0.0736], ["In", 0.2533, 0.7487, 0.0719], ["Ga", 0.4934, 0.0029, 0.0759], ["In", 0.7478, 0.2545, 0.0768], ["Ga", 0.4931, 0.5022, 0.076], ["In", 0.7712, 0.73, 0.0775], ["P", 0.113, 0.3764, 0.0354], ["P", 0.3705, 0.1229, 0.0347], ["P", 0.1283, 0.8905, 0.0331], ["P", 0.3718, 0.6018, 0.0349], ["P", 0.6154, 0.386, 0.0398], ["P", 0.8763, 0.1102, 0.0443], ["P", 0.6158, 0.8534, 0.0501], ["P", 0.8972, 0.6267, 0.0317], ["Ga", 0.9791, 0.2414, 0.0092], ["In", 0.2478, 0.0031, 0.9805], ["Ga", 0.0408, 0.7466, 0.9953], ["In", 0.2179, 0.4883, 0.9833], ["Ga", 0.536, 0.2213, 0.0081], ["In", 0.7486, 0.9656, 0.0098], ["Ga", 0.5098, 0.729, 0.0096], ["In", 0.7331, 0.5214, 0.9969], ["O", 0.7687, 0.6207, 0.5832], ["O", 0.35, 0.5103, 0.9455], ["O", 0.8782, 0.9606, 0.974], ["O", 0.717, 0.2429, 0.4227], ["P", 0.6276, 0.6169, 0.4333], ["P", 0.5419, 0.8564, 0.8617], ["P", 0.4102, 0.7582, 0.44], ["Sc", 0.8806, 0.5986, 0.624], ["O", 0.5951, 0.519, 0.8376], ["O", 0.0564, 0.2013, 0.9077], ["O", 0.3836, 0.1167, 0.4891], ["O", 0.6462, 0.2358, 0.9717], ["O", 0.9902, 0.079, 0.7167], ["O", 0.9071, 0.524, 0.9059], ["O", 0.8035, 0.1668, 0.7455], ["P", 0.9602, 0.5938, 0.8723], ["O", 0.0726, 0.1647, 0.9752], ["P", 0.129, 0.2236, 0.9413], ["O", 0.9641, 0.009, 0.4818], ["O", 0.5061, 0.7203, 0.8524], ["O", 0.8646, 0.7782, 0.638], ["P", 0.0065, 0.0696, 0.8046], ["O", 0.5204, 0.1643, 0.6962], ["O", 0.7015, 0.1144, 0.8739], ["P", 0.0864, 0.968, 0.4722], ["O", 0.3205, 0.1346, 0.6668], ["O", 0.1305, 0.0149, 0.8045], ["O", 0.4351, 0.0452, 0.9538], ["Sc", 0.6467, 0.7425, 0.9311], ["O", 0.3092, 0.6763, 0.4262], ["O", 0.8803, 0.4173, 0.5569], ["O", 0.7167, 0.7182, 0.43], ["O", 0.3782, 0.42, 0.5382], ["O", 0.7306, 0.4241, 0.9481], ["Sc", 0.8551, 0.1421, 0.4951], ["O", 0.6197, 0.906, 0.9581], ["O", 0.6637, 0.5126, 0.4533], ["P", 0.8819, 0.3685, 0.642], ["O", 0.0244, 0.6535, 0.5979], ["O", 0.2746, 0.2635, 0.6147], ["O", 0.5728, 0.9103, 0.8261], ["O", 0.8277, 0.2195, 0.9354], ["O", 0.49, 0.1617, 0.8907], ["O", 0.1364, 0.0884, 0.6302], ["P", 0.841, 0.4411, 0.5169], ["Sc", 0.0133, 0.3817, 0.8945], ["P", 0.08, 0.5295, 0.5022], ["O", 0.8737, 0.9284, 0.4012], ["O", 0.9153, 0.9653, 0.9085], ["P", 0.127, 0.6352, 0.5732], ["O", 0.4324, 0.5484, 0.8853], ["Sc", 0.1491, 0.8051, 0.9028], ["O", 0.1922, 0.7474, 0.5646], ["P", 0.455, 0.0871, 0.6637], ["O", 0.2003, 0.5281, 0.5807], ["O", 0.2489, 0.0838, 0.8587], ["O", 0.6257, 0.0457, 0.4095], ["Sc", 0.8676, 0.1385, 0.887], ["O", 0.4351, 0.9125, 0.8794], ["O", 0.5523, 0.1701, 0.8273], ["O", 0.6305, 0.3206, 0.8726], ["P", 0.3254, 0.4944, 0.5093], ["P", 0.9028, 0.8853, 0.9403], ["P", 0.2324, 0.9792, 0.8339], ["O", 0.4445, 0.9808, 0.6943], ["P", 0.3954, 0.1428, 0.4481], ["O", 0.3502, 0.4628, 0.4712], ["O", 0.7893, 0.5671, 0.5185], ["O", 0.1264, 0.5806, 0.3926], ["O", 0.2347, 0.9354, 0.9301], ["O", 0.1069, 0.9579, 0.4321], ["P", 0.8634, 0.8928, 0.6184], ["O", 0.1703, 0.0749, 0.4863], ["O", 0.7957, 0.9985, 0.5334], ["Sc", 0.7536, 0.4521, 0.8704], ["P", 0.5481, 0.5959, 0.866], ["O", 0.3364, 0.9585, 0.8099], ["O", 0.3053, 0.2301, 0.4363], ["O", 0.8449, 0.3232, 0.9933], ["O", 0.4462, 0.8262, 0.4062], ["O", 0.025, 0.8264, 0.9499], ["O", 0.8752, 0.316, 0.8712], ["Sc", 0.3548, 0.0554, 0.9022], ["O", 0.7016, 0.0963, 0.4716], ["O", 0.9632, 0.456, 0.4963], ["O", 0.1361, 0.2538, 0.6695], ["O", 0.8578, 0.5838, 0.846], ["O", 0.3474, 0.4287, 0.3937], ["O", 0.9134, 0.1997, 0.544], ["O", 0.522, 0.1995, 0.447], ["O", 0.0569, 0.1714, 0.4006], ["Sc", 0.243, 0.3494, 0.5697], ["Sc", 0.2701, 0.8024, 0.5179], ["O", 0.1415, 0.6443, 0.9779], ["O", 0.932, 0.8878, 0.5795], ["O", 0.2609, 0.67, 0.9066], ["O", 0.1245, 0.3608, 0.9453], ["O", 0.0532, 0.6098, 0.5343], ["P", 0.2731, 0.0895, 0.5146], ["O", 0.7764, 0.3414, 0.5018], ["O", 0.1836, 0.8738, 0.8536], ["O", 0.0637, 0.5097, 0.8623], ["O", 0.9855, 0.4521, 0.6368], ["O", 0.2521, 0.1944, 0.5373], ["Sc", 0.9979, 0.1348, 0.6664], ["O", 0.3155, 0.6248, 0.5153], ["O", 0.5136, 0.678, 0.4529], ["O", 0.1792, 0.4416, 0.5137], ["O", 0.4622, 0.7007, 0.9338], ["O", 0.8827, 0.276, 0.6065], ["P", 0.9183, 0.1127, 0.7494], ["O", 0.5819, 0.5935, 0.3947], ["O", 0.0697, 0.3211, 0.5733], ["O", 0.4343, 0.8736, 0.993], ["O", 0.7408, 0.9024, 0.5944], ["O", 0.8866, 0.2762, 0.6706], ["O", 0.9257, 0.9986, 0.7774], ["P", 0.7607, 0.2979, 0.9602], ["O", 0.8169, 0.7828, 0.9383], ["P", 0.3732, 0.6126, 0.9197], ["O", 0.1128, 0.5869, 0.4683], ["O", 0.3699, 0.8278, 0.4718], ["O", 0.8929, 0.0014, 0.6384], ["O", 0.948, 0.2391, 0.4557], ["P", 0.0116, 0.2793, 0.4227], ["O", 0.7912, 0.7785, 0.5371], ["Sc", 0.2353, 0.502, 0.4305], ["O", 0.6438, 0.8454, 0.8871], ["O", 0.6442, 0.6022, 0.8953], ["P", 0.4887, 0.067, 0.7265], ["P", 0.2155, 0.1884, 0.6434], ["P", 0.9426, 0.2954, 0.5697], ["O", 0.5785, 0.0514, 0.0028], ["O", 0.5979, 0.6646, 0.5393], ["O", 0.125, 0.8581, 0.492], ["P", 0.6474, 0.1412, 0.4375], ["O", 0.2532, 0.1739, 0.9404], ["O", 0.0074, 0.1799, 0.7784], ["O", 0.5866, 0.0136, 0.7481], ["O", 0.958, 0.0886, 0.8405], ["P", 0.8114, 0.8977, 0.5571], ["O", 0.119, 0.359, 0.4284], ["O", 0.632, 0.6667, 0.9834], ["P", 0.5158, 0.9669, 0.9749], ["O", 0.3938, 0.0319, 0.4264], ["O", 0.0052, 0.7147, 0.8819], ["O", 0.2987, 0.9744, 0.5326], ["O", 0.9289, 0.3611, 0.398], ["Sc", 0.4941, 0.0386, 0.7978], ["P", 0.7224, 0.655, 0.5472], ["O", 0.7757, 0.4487, 0.6389], ["O", 0.3954, 0.1075, 0.752], ["P", 0.5929, 0.1932, 0.8661]]}, "definitions": "The barrier for holes is the channel's valence edge less the insulator's, and that for electrons is the insulator's conduction edge less the channel's. By our own rule, the glass's valence edge passes over one filled level for every 20 anions, which in oxides usually puts it 0.2 to 0.7 eV under the highest, and with nitrogen can put it further. Its conduction edge passes over up to as many empty levels that are spread over fewer than ten atoms.", "run_times": ["r²SCAN and HSE06 on the channel's crystal in our DFT code (8 atoms): 85 s on 16 vCPUs (Intel Xeon).", "melt, quench and vibrations of the glass with PET-MAD, 6 runs (109 atoms): 4,209 to 4,578 s each on 4 vCPUs (AMD EPYC).", "r²SCAN relaxation of the glass in our DFT code, 5 runs (109 atoms): 296 to 672 s each on 16 vCPUs (AMD EPYC, Intel Xeon).", "levels of the glass in our DFT code, once with HSE06 and twice with dielectric-dependent PBE0, 5 runs (109 atoms): 243 to 1,082 s each on 16 vCPUs (AMD EPYC, Intel Xeon).", "r²SCAN relaxation of the glass in our DFT code, with no result: 1,463 s on 16 vCPUs (AMD EPYC).", "melt and quench of the insulator on the channel with PET-MAD, 10 runs (241 atoms): 596 to 1,929 s each on 16 vCPUs (AMD EPYC, Intel Xeon).", "r²SCAN relaxation of the stack in our DFT code, 10 runs (241 atoms): 259 to 585 s each on 16 vCPUs (AMD EPYC, Intel Xeon)."]}